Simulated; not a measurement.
{"formula": "Ba5Mg4In4", "space_group": "I4/m", "property": "orbital make-up of the electronic states", "method": {"name": "r²SCAN, with Löwdin's projections of the states", "program": "our DFT code", "known_error": "In our tests on 61 crystals, our DFT code and VASP agreed within 0.05 eV on a centre and 1 point on a share nine times in ten, but another choice of orbitals often changes a share by 10 to 60% of itself, and typically moves a centre by 0.1 eV, or by 0.3 for an early metal's d and 0.7 for a metal's p."}, "notes": ["Our DFT code projects the states on free atoms' orbitals, made orthogonal by Löwdin's method, and our own script averages over energy, so counts and shares are approximate.", "A shell's centre is the mean energy of the middle 80% of its filled states, over all its element's atoms, and its marks are the means around their 10% and 90% points. Its count includes its share of the bonds, so a formally empty shell has one too.", "Energies are from the Fermi level, and states are counted down to −17 eV. A shell may have gaps between its marks, so its centre is a mean and needn't be a level. Weight in a distant band can pull a mark far out, and the centre too.", "Densities of states are of both spins, and are converged to about 5%, except beside narrow peaks and in dips. Those at the Fermi level are averaged over about 0.1 eV, so beside a steep edge they take in its tail.", "The rest of the states lies in shells that aren't named, such as most elements' outer s, or in no orbital, as between the atoms. Most metals' empty p shells aren't projected on, so their neighbours' counts and shares take in part of that weight.", "The empty d shell of Ba is projected on for the shares, and not for the counts.", "The d shell of Ba is wide enough to take in part of the neighbours' states, so its weight at the Fermi level can be too high.", "These states are calculated without spin–orbit coupling, which would split Ba 5p and In 5p."], "caution": "The crystal's structure or ground state is in some doubt; see the notes after the results.", "values": {"filled_shells": {"Ba 5p": {"electrons_per_atom": 6.0, "centre_eV": -14.18, "lower_mark_eV": -14.7, "upper_mark_eV": -13.9}, "In 5s": {"electrons_per_atom": 1.7, "centre_eV": -5.16, "lower_mark_eV": -6.1, "upper_mark_eV": -2.6}, "In 5p": {"electrons_per_atom": 3.5, "centre_eV": -1.15, "lower_mark_eV": -3.4, "upper_mark_eV": -0.2}}, "states_at_the_fermi_level_per_eV_per_atom": 0.75, "mean_states_per_eV_per_atom_in_ranges_from_the_fermi_level": {"−1.5 to 0 eV": 0.71, "−0.3 to 0 eV": 0.84, "0 to 0.3 eV": 0.63, "0 to 1.5 eV": 0.71}, "shares_at_the_fermi_level_percent": {"In 5p": 48, "Ba 5d": 41, "In 5s": 1, "the rest": 10}, "states_at_the_fermi_level_per_eV_per_atom_of_its_element": {"Ba 5d": 0.8, "In 5s": 0.02, "In 5p": 1.16}}, "structure": {"cell": {"a": 13.454, "c": 5.098}, "sites": [["Ba", "2a", 0, 0, 0], ["Ba", "8h", 0.2926, 0.3595, 0], ["Mg", "8h", 0.1023, 0.5617, 0], ["In", "8h", 0.0444, 0.2724, 0]], "relaxed_in": "r²SCAN", "starting_structure": "a calculated one from the Alexandria database"}, "ground_state": {"method": "r²SCAN", "program": "our DFT code", "energy_above_hull_meV_per_atom": 50, "magnetic_order": "ferromagnetic", "kind_of_order_is_decided_in_this_method": false}, "notes_on_the_results": {"notes": ["Within 1.5 eV of the Fermi level the density of states, per eV and atom and averaged over about 0.1 eV, is highest (0.99) at +1.35 eV. Within 1.5 eV of the Fermi level it is lowest (0.44) at the lower end of that range.", "The remaining notes are on the crystal's structure and ground state.", "The magnetic order is undecided, since the lowest states are too close to rank with confidence. DFT often gives a metal weak moments that the real one lacks, so this one's may not be real."]}, "run_times": {"this_property": ["Our DFT code, r²SCAN single point with density of states, 6 runs (13 atoms, 14×14×14 k-mesh for the density of states, spin-polarised): from 11 min (11×11×11 k-mesh) to 28 min (8×8×8 k-mesh) on 16 vCPUs (AMD EPYC), summing to 1.9 h.", "Of these, the runs added for the analysis of the shells (methods run: r²SCAN) used 15 vCPU-hours.", "Of these, the runs added for the analysis of the Fermi level (methods run: r²SCAN) used 15 vCPU-hours.", "A calculation may also rest on runs that weren't added for it."]}}